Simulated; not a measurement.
{"formula": "IrPd2Al2", "space_group": "Cmmm", "property": "relaxed structure and formation energy", "method": {"name": "r²SCAN", "program": "our DFT code", "known_error": "On alloys and other crystals with few anions or none in our tests, it missed measured formation enthalpies by 0.05 eV per atom and volumes by 1.5% on average. Its competing phases and elements may have used any of our builds. Put on one zero, their energies agreed within 0.13 meV per atom in nine of ten, but about one magnetic run in fifty ended in another state."}, "notes": ["A learned potential took the relaxation's first steps, and DFT finished it. No distortion of lower symmetry was looked for, except any that an order of spins or orbitals brings, so the crystal may be unstable against one.", "The values with spin–orbit coupling rest on a further run, with no atom moved. All the others leave it out. In our tests on six compounds, our DFT code and VASP differed by 0.01 eV per atom on average in the coupling's effect on the formation energy.", "The hull is built from a list of measured and predicted phases of these elements, in the same method. Most of those were relaxed by a learned potential and then loosely by DFT, which in a few left the potential's cell as it was.", "In our tests the cohesive energies of 22 transition metals missed by 0.4 eV per atom on average, and a compound carries its elements' errors in proportion.", "The states at the Fermi level are averaged over about 0.1 eV.", "The formation energy is relative to fcc Ir, fcc Pd (ferromagnetic in r²SCAN, unlike the real metal; the moments lower that metal by about 10 meV per Pd atom) and fcc Al.", "Our list of phases has no other structure of this formula, so none was compared."], "caution": "Some of these results are doubtful; see the notes after them.", "structure": {"cell": {"a": 2.935, "b": 16.785, "c": 2.932}, "sites": [["Ir", "2a", 0, 0, 0], ["Pd", "4i", 0, 0.18, 0], ["Al", "4j", 0, 0.4075, 0.5]], "relaxed_in": "r²SCAN", "before_relaxation": {"source": "a calculated one from the Alexandria database", "space_group": "Cmmm", "cell": {"a": 2.958, "b": 16.943, "c": 2.957}, "sites": [["Ir", "2a", 0, 0, 0], ["Pd", "4i", 0, 0.1799, 0], ["Al", "4j", 0, 0.4074, 0.5]]}}, "values": {"formation_energy_eV_per_atom": -0.852, "energy_above_hull_meV_per_atom": 60, "cohesive_energy_eV_per_atom": 5.35, "band_gap_eV": 0.0, "states_at_fermi_level_per_eV_per_atom": 0.16, "unenhanced_sommerfeld_coefficient_mJ_per_K2_per_mol_of_atoms": 0.38, "density_g_per_cm3": 10.55, "volume_Å3_per_atom": 14.45, "magnetic_order": "none", "formation_energy_with_spin_orbit_eV_per_atom": -0.838, "band_gap_with_spin_orbit_eV": 0.0, "states_at_fermi_level_with_spin_orbit_per_eV_per_atom": 0.17, "dimensions_of_bonding": 3, "is_polar": false, "nearest_neighbours_Å": {"Pd–Al": 2.54, "Ir–Al": 2.59}, "neighbours": {"Ir": "8 Al at 2.59 Å, 4 Ir (2 at 2.93 and 2 at 2.94 Å) and 2 Pd at 3.02 Å", "Pd": "4 Al at 2.54 Å, 6 Pd (2 at 2.77, 2 at 2.93 and 2 at 2.94 Å) and 1 Ir at 3.02 Å", "Al": "4 Pd at 2.54 Å, 4 Ir at 2.59 Å and 4 Al (2 at 2.93 and 2 at 2.94 Å)"}, "lowest_mixture_of_other_formulas": [{"formula": "Pd2Al", "space_group": "Pnma", "share_of_atoms": 0.6, "formation_energy_eV_per_atom": -0.828, "structure_is_from": "the Materials Project"}, {"formula": "IrAl", "space_group": "Pm-3m", "share_of_atoms": 0.4, "formation_energy_eV_per_atom": -1.037, "structure_is_from": "the Materials Project"}], "energy_above_that_mixture_meV_per_atom": 60}, "notes_on_the_results": {"notes": ["In a separate calculation of its elastic constants at 0 K, a strain lowered the structure's energy, so it came out mechanically unstable. These values are for it undistorted.", "No lower state came from starting with parallel spins."]}, "run_times": {"relaxation_and_ground_state": ["The learned potential PET-MAD, first guess at the structure, which DFT may not use (5 atoms): 9 s on 4 vCPUs (AMD EPYC).", "Our DFT code, r²SCAN single point, 5 runs (5 atoms): from 11 s (120 k-points, spin-polarised) to 20 s (1,152 k-points) on 4 vCPUs (Intel Xeon), summing to 77 s.", "Our DFT code, r²SCAN relaxation (5 atoms, 640 k-points, 5 steps): 29 s on 4 vCPUs (Intel Xeon).", "Our DFT code, r²SCAN relaxation (5 atoms, 1,152 k-points, 4 steps): 6 s on 16 vCPUs (AMD EPYC).", "Our DFT code, r²SCAN single point with band energies (5 atoms, 630 k-points, bands at 490 k-points): 18 s on 4 vCPUs (Intel Xeon).", "Our DFT code, r²SCAN single point with density of states (5 atoms, 240 k-points, 1,920-point k-mesh for the density of states): 13 s on 4 vCPUs (Intel Xeon).", "Our DFT code, r²SCAN+SOC single point with density of states (5 atoms, 240 k-points, 1,920-point k-mesh for the density of states): 11 s on 16 vCPUs (AMD EPYC).", "Together these used 14 vCPU-minutes."]}}